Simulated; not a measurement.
{"formula": "In4Sb2S9", "space_group": "P-3c1", "property": "electric field gradients and quadrupole couplings", "method": {"name": "r²SCAN", "program": "dft", "known_error": "In our tests on 74 crystals, 83 quadrupole couplings of various elements lay typically 10% from the measured ones, and within 25% four times in five, though small ones can be far off."}, "notes": ["The gradients are for atoms at rest. Vzz is the tensor's principal value of largest size. A coupling is the size of eQVzz/h, for the isotope's tabulated quadrupole moment Q (Stone, IAEA, INDC(NDS)-0833, 2021). A site's number counts its element's sites in the structure's order.", "Spin–orbit coupling is left out, which can move the gradients at and beside In and Sb. In our tests it moved some heavy elements' by next to nothing, and Bi's in Bi₂Se₃ by over half."], "caution": "The crystal's structure or ground state is in some doubt; see the notes after the results.", "structure": {"cell": {"a": 6.696, "c": 18.136}, "sites": [["In", "4d", "1/3", "2/3", 0.0211], ["In", "4d", "1/3", "2/3", 0.3164], ["Sb", "4c", 0, 0, 0.1485], ["S", "6f", 0.3167, 0, 0.25], ["S", "12g", 0.035, 0.3739, 0.919]], "relaxed_in": "r²SCAN", "starting_structure": "a calculated one from the Alexandria database"}, "values": {"sites": {"In1": {"Vzz_1e21_V_per_m2": 2.71, "asymmetry": 0.0, "isotope": "115In", "quadrupole_coupling_size_MHz": 50.7, "highest_NQR_line_MHz": 8.44}, "In2": {"Vzz_1e21_V_per_m2": 1.49, "asymmetry": 0.0, "isotope": "115In", "quadrupole_coupling_size_MHz": 27.9, "highest_NQR_line_MHz": 4.65}, "Sb": {"Vzz_1e21_V_per_m2": 0.57, "asymmetry": 0.0, "Vzz_axis": "along c", "isotope": "121Sb", "quadrupole_coupling_size_MHz": 7.43, "highest_NQR_line_MHz": 2.23}, "S1": {"Vzz_1e21_V_per_m2": -8.19, "asymmetry": 0.32, "isotope": "33S", "quadrupole_coupling_size_MHz": 13.7, "highest_NQR_line_MHz": 6.99}, "S2": {"Vzz_1e21_V_per_m2": -5.7, "asymmetry": 0.69, "isotope": "33S", "quadrupole_coupling_size_MHz": 9.57, "highest_NQR_line_MHz": 5.15}}}, "ground_state": {"method": "r²SCAN", "program": "dft", "energy_above_hull_meV_per_atom": 82, "magnetic_order": "none"}, "notes_on_the_results": {"notes": ["By Löwdin's projections, Sb's p orbital along the axis of Vzz holds 0.74 electrons, and the two across it 0.74 each on average. These counts move charge from anions to cations, so they compare only between sites with like neighbours, and to about 0.03 electron. In our tests an imbalance of under 0.2 electron followed the gradient poorly.", "The remaining notes are on the crystal's structure and ground state.", "Without spin–orbit coupling, a narrow gap in r²SCAN of a compound of Sb, Te, Hg or Tl can be too wide as well as too narrow."]}, "run_times": {"this_property": ["r²SCAN single point with electric field gradients (30 atoms, 72 k-points): 12 s on 16 vCPUs (AMD EPYC).", "r²SCAN single point (30 atoms, 72 k-points): 15 s on 16 vCPUs (AMD EPYC).", "Together these used 7.2 vCPU-minutes."]}}